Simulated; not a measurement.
{"formula": "RaH2SiP4O14", "space_group": "P-1", "property": "refractive index and optical absorption", "method": {"name": "r²SCAN by independent particles, moved to HSE06's gap, without excitons, local fields, phonons or spin–orbit coupling", "program": "dft", "known_error": "In our tests on 54 crystals with direct gaps over 1.2 eV, it missed the refractive index measured below the gap by 3% on average, while Abbe numbers were about a quarter too high, and absorption near the edge was often only half the measured."}, "notes": ["The onsets share the error of HSE06's gap. In our tests on 19 crystals other than halides to which it gave over 6 eV, HSE06 missed the measured gap, mostly an edge of absorption, by 0.65 eV on average, and was usually too narrow.", "The remaining notes are on the crystal's structure and ground state.", "Nearly all the compounds of Ra from which the hull is built are copies of like elements' compounds, so a missing competing phase is likelier than usual.", "The gap in r²SCAN is typically 20 to 30% too narrow, by our tests."], "structure": {"cell": {"a": 4.637, "b": 6.625, "c": 9.122, "alpha": 76.3, "beta": 85.4, "gamma": 75.49}, "sites": [["Ra", "1a", 0, 0, 0], ["H", "2i", 0.4642, 0.4495, 0.1741], ["Si", "1b", 0, 0, 0.5], ["P", "2i", 0.0902, 0.5684, 0.7349], ["P", "2i", 0.411, 0.1734, 0.6623], ["O", "2i", 0.0736, 0.2231, 0.3654], ["O", "2i", 0.122, 0.548, 0.1705], ["O", "2i", 0.1485, 0.0794, 0.6447], ["O", "2i", 0.2841, 0.4293, 0.6257], ["O", "2i", 0.3138, 0.6177, 0.8325], ["O", "2i", 0.3545, 0.8503, 0.462], ["O", "2i", 0.4918, 0.9007, 0.1775]], "relaxed_in": "r²SCAN", "starting_structure": "a guess, made by putting other elements into another crystal's structure, with its cell estimated from like compounds, by learned potentials and a fit to DFT's volumes"}, "values": {"refractive_index_at_long_wavelengths": 1.6, "electronic_permittivity": 2.57, "refractive_index_at_589_nm": 1.61, "refractive_index_at_589_nm_by_polarisation": {"at 19° from b": 1.59, "at 39° from c": 1.61, "at 23° from a": 1.63}, "birefringence_at_long_wavelengths": 0.038, "birefringence_at_589_nm": 0.039, "abbe_number": 89, "onset_of_direct_absorption_at_1_per_μm_eV": 8.46, "onset_above_band_gap_eV": 0.78, "onset_of_direct_absorption_at_10_per_μm_eV": 9.23, "direct_absorption_at_589_nm_per_μm": 0, "efficiency_of_an_ideal_solar_cell_0.5_μm_thick_by_direct_absorption_percent": 0.0}, "ground_state": {"method": "r²SCAN", "program": "dft", "energy_above_hull_meV_per_atom": 0, "magnetic_order": "none"}, "notes_on_the_results": {"notes": ["Every transition is moved up by 1.18 eV, which makes the least direct gap 7.68 eV, as in HSE06. That is also its band gap.", "The transition across r²SCAN's least direct gap, at Γ, is forbidden or nearly so: its Kane energy 2|p|²/m is under 0.01 eV. The first transition at that point whose mean Kane energy is 1 eV or more lies 1.13 eV higher.", "Direct absorption that is under 1 per μm, but can still matter in a thick piece, begins at the least direct gap of 7.68 eV.", "Some polarisation reaches 1 per μm at 8.25 eV, and at 8.70 eV all of them do, a spread of 0.45 eV. The first polarisation lies at 31° from a and the last at 31° from c, 78° apart.", "Up to 15 eV, the mean ε₂, smoothed by 0.1 eV, has a peak of 3.4 at 11.9 eV."]}, "run_times": {"this_property": ["HSE06 single point with band energies (22 atoms, 24 k-points, bands at 5 k-points): 18 s on 16 vCPUs (Intel Xeon).", "r²SCAN single point with independent-particle optics, 2 runs (22 atoms, 72 k-points): 29 s (1 k-point for the optics, 51 empty bands) and 6.2 min (73 empty bands, k·p interpolation between the k-points) on 16 vCPUs (Intel Xeon).", "Together these used 1.9 vCPU-hours."]}}